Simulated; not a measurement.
{"formula": "Ca2RhSbO6", "space_group": "P2_1/c", "property": "lattice thermal conductivity", "of": {"temperature_K": 300}, "method": {"name": "the phonons' Boltzmann equation with three-phonon, four-phonon and isotope scattering, and wave-like tunnelling between branches, on forces from r²SCAN", "program": "The DFT code, phono3py 4.13 and FourPhonon 1.3, with our own scripts for the force constants", "known_error": "In our test of r²SCAN near 300 K on 44 crystals that are bonded in three dimensions, it lay typically 13% above single crystals' measured values and 50% above polycrystals', and one in ten was off by a factor of 2."}, "notes": ["The crystal is taken as perfectly ordered, and any mixing of its elements on one kind of site, as in a solid solution, would usually lower the conductivity, and greatly if their masses differ widely.", "The conductivity is a mean over directions, for the perfect lattice as it is at 0 K, whether or not that survives to this temperature.", "The force constants were fitted to the forces in 70 randomly displaced supercells, with Born charges found by perturbation theory with r²SCAN.", "The strongest bonds set the cubic forces' share, which says little of a loosely held atom.", "The carriers' medians are weighted by the heat that each mode carries, and that of the free path needn't be the product of the other two. These medians follow whichever modes still carry the heat, so more scattering can raise them.", "Branches are counted from the lowest at each wavevector.", "The phonons' mesh has 315 wavevectors, and a listed mode's share of the heat is that of all its equivalent wavevectors together. The modes nearest Γ also stand for the longer waves that the mesh misses, so their shares, and those of the lowest frequencies, depend on the mesh.", "Tunnelling between branches is in the conductivity, and is left out of the shares of the heat and of the medians.", "An element's sites are numbered in the order in which the structure lists them.", "Wavevectors q are in the reciprocal axes of the conventional cell.", "The values leave out spin–orbit coupling.", "The remaining notes are on the crystal's structure and ground state.", "In our tests on compounds of Rh, Ir, Pd, Pt or Au with oxygen or a halogen, the gap in r²SCAN was typically 30 to 50% narrower than HSE06's, which may itself be too wide."], "values": {"conductivity_W_per_m_K": 7.1, "conductivity_by_axis_W_per_m_K": {"a": 6.8, "b": 7.1, "c": 6.3}, "principal_conductivities_W_per_m_K": [6.1, 7.1, 8.0], "isotopically_pure_conductivity_W_per_m_K": 7.1, "conductivity_in_100_nm_grains_W_per_m_K": 4.9, "conductivity_by_axis_within_one_100_nm_grain_W_per_m_K": {"a": 4.8, "b": 5.0, "c": 4.5}, "frequency_below_which_heat_is_carried_in_100_nm_grains_cm-1": {"50%": 96, "90%": 296}, "percent_of_heat_by_the_lowest_three_branches_in_100_nm_grains": 61, "lattice_thermal_diffusivity_mm2_per_s": 2.6, "isochoric_heat_capacity_MJ_per_m3_K": 2.74, "heat_carriers": {"median_free_path_nm": 33, "median_speed_km_per_s": 3.6, "median_lifetime_ps": 8.4, "percent_of_heat_capacity_that_carries_half_the_heat": 0.73}, "frequency_below_which_heat_is_carried_cm-1": {"50%": 83, "90%": 235}, "percent_of_heat_by_frequency_cm-1": {"0 to 50": 18, "50 to 100": 48, "100 to 150": 17, "150 to 200": 4, "200 to 250": 4, "250 to 300": 2, "300 to 350": 2, "over 350": 5}, "percent_of_heat_by_branch": {"1": 23, "2": 21, "3": 29, "4": 5, "5": 3, "6": 1, "7 to 60": 18}, "modes_that_carry_the_most_heat": [{"branch": 3, "at": "q = (1/9, 0, 0)", "equivalent_wavevectors": 2, "frequency_cm-1": 56, "speed_km_per_s": 6.6, "lifetime_ps": 38, "percent_of_heat": 5.0}, {"branch": 3, "at": "q = (0, 1/7, 0)", "equivalent_wavevectors": 2, "frequency_cm-1": 60, "speed_km_per_s": 6.9, "lifetime_ps": 25, "percent_of_heat": 4.1}, {"branch": 3, "at": "q = (0, 1/7, 1/5)", "equivalent_wavevectors": 4, "frequency_cm-1": 85, "speed_km_per_s": 6.7, "lifetime_ps": 13, "percent_of_heat": 3.0}, {"branch": 3, "at": "q = (1/9, 1/7, 0)", "equivalent_wavevectors": 4, "frequency_cm-1": 84, "speed_km_per_s": 6.7, "lifetime_ps": 12, "percent_of_heat": 2.8}, {"branch": 3, "at": "q = (0, 0, 1/5)", "equivalent_wavevectors": 2, "frequency_cm-1": 63, "speed_km_per_s": 7.2, "lifetime_ps": 17, "percent_of_heat": 2.7}, {"branch": 3, "at": "q = (1/9, 0, −1/5)", "equivalent_wavevectors": 2, "frequency_cm-1": 51, "speed_km_per_s": 6.4, "lifetime_ps": 20, "percent_of_heat": 2.3}, {"branch": 2, "at": "q = (1/9, 0, 0)", "equivalent_wavevectors": 2, "frequency_cm-1": 34, "speed_km_per_s": 4.0, "lifetime_ps": 47, "percent_of_heat": 2.3}, {"branch": 1, "at": "q = (1/9, 0, −1/5)", "equivalent_wavevectors": 2, "frequency_cm-1": 29, "speed_km_per_s": 4.1, "lifetime_ps": 44, "percent_of_heat": 2.1}], "heat_capacity_weighted_anharmonic_linewidth_percent_of_frequency": 1.8, "cubic_forces_at_classical_thermal_displacements_percent_of_harmonic": 16, "four_phonon_percent_of_heat_carrying_phonons_scattering": 13, "tunnelling_percent_of_conductivity": 8}, "structure": {"cell": {"a": 5.426, "b": 5.597, "c": 9.377, "beta": 124.48}, "sites": [["Ca", "4e", 0.2317, 0.0582, 0.7482], ["Rh", "2a", 0, 0, 0], ["Sb", "2d", 0.5, 0, 0.5], ["O", "4e", 0.1517, 0.1952, 0.4496], ["O", "4e", 0.2524, 0.7076, 0.445], ["O", "4e", 0.3572, 0.0344, 0.2539]], "relaxed_in": "r²SCAN", "starting_structure": "a calculated one from the Alexandria database"}, "ground_state": {"method": "r²SCAN", "program": "dft", "energy_above_hull_meV_per_atom": 26, "magnetic_order": "none"}, "notes_on_the_results": {"notes": ["The direction of the lowest principal value lies 17° from c.", "The conductivity would be 16% higher without four-phonon scattering, and unchanged in the relaxation-time approximation.", "Our own correction for the longest sound waves, which phono3py's mesh samples poorly, gives 16% of the conductivity.", "The grains' walls are taken to scatter every phonon. The conductivity in grains includes 0.54 W/(m K) of tunnelling, which was calculated again with the walls' scattering added to the modes' widths. The values by axis within one grain include tunnelling.", "Tunnelling isn't calculated again for the mean values without four-phonon scattering and with one isotope of each element, but is held at 0.54 W/(m K).", "By the fitted force constants, the lowest optical mode at Γ is 105 cm⁻¹, with 37% of its kinetic energy on Sb, 26% on O (13% on O1 and 12% on O2), 22% on Ca and 15% on Rh; and the lowest mode of the waves that double the cell, at q = (0, 0, 1/2), is 67 cm⁻¹, moving the atoms mostly along a, with 33% of its kinetic energy on Sb, 25% on O, 22% on Rh and 20% on Ca. A mode can be low because its atoms are heavy, so these shares needn't show which atom is held most loosely.", "A separate calculation of its harmonic spectrum, by frozen waves, found no imaginary mode at its own wavevectors."]}, "run_times": {"this_property": ["Drawing of randomly displaced supercells: 2 s on 4 vCPUs (AMD EPYC).", "r²SCAN single point, 74 runs: from 9 s (60 atoms, 12 k-points) to 45 s (100 atoms, 18 k-points) on 16 vCPUs (AMD EPYC), summing to 22 min.", "r²SCAN DFPT permittivity and Born charges with their ground state (20 atoms, 96 k-points, further k-points of its own for the field's response): 55 s on 16 vCPUs (AMD EPYC).", "phono3py and FourPhonon, phonon Boltzmann transport with three-phonon scattering and randomly sampled four-phonon processes, after a fit of force constants to given forces (20 atoms, 315 three-phonon q-points): 5.2 min on 16 vCPUs (AMD EPYC).", "Together these used 7.4 vCPU-hours."]}}